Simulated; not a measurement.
{"formula": "K2Pb(CO3)2", "space_group": "R-3m", "property": "relaxed structure and formation energy", "method": {"name": "r²SCAN", "program": "dft", "known_error": "On oxides and halides in our tests, it missed measured formation enthalpies by 0.07 eV per atom and volumes by 1% on average. Its competing phases and elements may have used any of our builds. Put on one zero, their energies agreed within 0.13 meV per atom in nine of ten, but about one magnetic run in fifty ended in another state."}, "notes": ["A learned potential took the relaxation's first steps, and DFT finished it. No distortion of lower symmetry was looked for, except any that an order of spins or orbitals brings, so the crystal may be unstable against one.", "The values with spin–orbit coupling rest on a further run, with no atom moved. All the others leave it out. In our tests on four compounds of Pb, formation energies lay 0.12 eV per atom below measured enthalpies on average without the coupling, and 0.03 below with it.", "The hull is built from a list of measured and predicted phases of these elements, in the same method. Most of those were relaxed by a learned potential and then loosely by DFT, which in a few left the potential's cell as it was.", "Without spin–orbit coupling, which lowers free atoms of Tl, Pb, Bi and Po, the cohesive energy is too high.", "The formation energy is relative to bcc K, fcc Pb, graphite and O₂ molecules.", "Our list of phases has no other structure of this formula, so none was compared.", "The gap in r²SCAN is typically 20 to 30% too narrow, by our tests.", "With spin–orbit coupling a gap in r²SCAN is usually too narrow, so it needn't be nearer the real one than the gap without."], "structure": {"cell": {"a": 5.434, "c": 19.517}, "sites": [["K", "6c", 0, 0, 0.2022], ["Pb", "3a", 0, 0, 0], ["C", "6c", 0, 0, 0.4203], ["O", "18h", 0.1371, 0.8629, 0.579]], "relaxed_in": "r²SCAN", "before_relaxation": {"source": "a calculated one, made by putting other elements into a structure from the Materials Project or the Crystallography Open Database and relaxing it with the learned potential PET-OMat", "space_group": "R-3m", "cell": {"a": 5.515, "c": 19.911}, "sites": [["K", "6c", 0, 0, 0.2042], ["Pb", "3a", 0, 0, 0], ["C", "6c", 0, 0, 0.4185], ["O", "18h", 0.1365, 0.8635, 0.5807]]}}, "values": {"formation_energy_eV_per_atom": -1.711, "energy_above_hull_meV_per_atom": 18, "cohesive_energy_eV_per_atom": 5.06, "band_gap_eV": 3.53, "gap_is_direct": false, "least_direct_gap_eV": 3.95, "density_g_per_cm3": 4.05, "volume_Å3_per_atom": 15.13, "magnetic_order": "none", "formation_energy_with_spin_orbit_eV_per_atom": -1.678, "band_gap_with_spin_orbit_eV": 3.26, "least_direct_gap_with_spin_orbit_eV": 3.68, "dimensions_of_bonding": 3, "is_polar": false, "nearest_neighbours_Å": {"C–O": 1.29, "Pb–O": 2.52, "K–O": 2.86}, "neighbours": {"K": "9 O (6 at 2.86 and 3 at 2.90 Å)", "Pb": "6 O at 2.52 Å [PbO₆ octahedron, angles 79 to 101°]", "C": "3 O at 1.29 Å", "O": "1 C at 1.29 Å, 1 Pb at 2.52 Å (C–O–Pb 137°) and 3 K (2 at 2.86 and 1 at 2.90 Å)"}, "shortest_distances_of_other_pairs_Å": {"K–K": 3.43, "K–Pb": 3.95}, "lowest_mixture_of_other_formulas": [{"formula": "K2Pb2(CO3)3", "space_group": "R3", "share_of_atoms": 0.727, "formation_energy_eV_per_atom": -1.659, "structure_is_by_analogy": true}, {"formula": "K2CO3", "space_group": "P2_1/c", "share_of_atoms": 0.273, "formation_energy_eV_per_atom": -1.914, "structure_is_from": "the Materials Project"}], "energy_above_that_mixture_meV_per_atom": 18}, "notes_on_the_results": {"notes": ["Through its 6 O, Pb shares corners with 6 C. Through its 3 O, C shares corners with 3 Pb. That count leaves out K.", "No moments survive from a start with parallel spins.", "The band gap is indirect, from Γ to the zone-boundary point k = (0.5, 0, 0.5). The least direct gap lies at the zone-boundary point k = (0.5, 0, 0.5). Here k is in the reciprocal axes of the conventional cell."]}, "run_times": {"relaxation_and_ground_state": ["r²SCAN single point, 3 runs (11 atoms): from 5 s (49 k-points) to 10 s (108 k-points, spin-polarised) on 4 vCPUs, summing to 23 s.", "r²SCAN relaxation (11 atoms, 108 k-points, 5 steps): 7 s on 4 vCPUs (AMD EPYC).", "r²SCAN single point with band energies, 2 runs (11 atoms, 108 k-points): 5 s (bands at 20 k-points) and 10 s (bands at 51 k-points) on 4 vCPUs.", "r²SCAN+SOC single point with band energies (11 atoms, 49 k-points, bands at 10 k-points): 11 s on 4 vCPUs (AMD EPYC).", "r²SCAN+SOC single point with band energies (11 atoms, 49 k-points, with a search for the band edges over many further k-points): 7 s on 16 vCPUs (Intel Xeon).", "Together these used 5.6 vCPU-minutes."]}}